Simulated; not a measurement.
{"formula": "Bi2I4O13", "space_group": "P2_12_12_1", "property": "relaxed structure and ground state", "method": {"name": "RPBE", "program": "dft", "in_general": "The crystal is relaxed with density functional theory in a plane-wave PAW code, using RPBE, a GGA functional, with spin. DFT starts from a learned potential's guess (PET-MAD or PET-OMat) where that lies near the starting structure, and from the starting structure too where the guess goes far. A few collinear magnetic orders are tried wherever a moment survives, and the relaxation keeps the starting symmetry unless such an order lowers it. All this is at 0 K, for perfectly ordered crystals, without zero-point energy, spin–orbit coupling, a Hubbard U or long-range dispersion forces.", "caveats": ["Spin–orbit coupling, which is left out, may narrow this gap. In our tests on 266 insulators with bismuth, pooled over methods from PBE and r²SCAN to hybrids and G₀W₀, it took 0.45 eV off the gap in the median, and up to 1.7."]}, "values": {"volume_Å3_per_atom": 20.16, "density_g_per_cm3": 4.92, "formation_energy_eV_per_atom": -0.418, "band_gap_eV": 3.17, "least_direct_gap_eV": 3.21, "magnetic_order": "none"}, "structure": {"cell": {"a": 6.621, "b": 13.211, "c": 17.512}, "sites": [["Bi", "4a", 0.1978, 0.1351, 0.1679], ["Bi", "4a", 0.1774, 0.5189, 0.2043], ["I", "4a", 0.0255, 0.1371, 0.9674], ["I", "4a", 0.0873, 0.5523, 0.9114], ["I", "4a", 0.1511, 0.8247, 0.2454], ["I", "4a", 0.2421, 0.8272, 0.8957], ["O", "4a", 0.0482, 0.0783, 0.3938], ["O", "4a", 0.0899, 0.52, 0.5668], ["O", "4a", 0.0338, 0.6214, 0.4273], ["O", "4a", 0.0523, 0.1714, 0.5865], ["O", "4a", 0.1031, 0.5237, 0.808], ["O", "4a", 0.1205, 0.963, 0.5689], ["O", "4a", 0.08, 0.35, 0.195], ["O", "4a", 0.1217, 0.8452, 0.8023], ["O", "4a", 0.1147, 0.2905, 0.3844], ["O", "4a", 0.079, 0.9956, 0.2197], ["O", "4a", 0.151, 0.1566, 0.8145], ["O", "4a", 0.101, 0.6808, 0.2642], ["O", "4a", 0.1659, 0.7314, 0.5541]], "relaxed_in": "RPBE", "starting_structure": "a measured one from the Crystallography Open Database", "before_relaxation": {"space_group": "P2_12_12_1", "cell": {"a": 5.683, "b": 12.394, "c": 16.849}, "sites": [["Bi", "4a", 0.216, 0.1559, 0.175], ["Bi", "4a", 0.2277, 0.5123, 0.2027], ["I", "4a", 0.0604, 0.1405, 0.97], ["I", "4a", 0.1202, 0.547, 0.9276], ["I", "4a", 0.1887, 0.8279, 0.2353], ["I", "4a", 0.236, 0.8325, 0.9115], ["O", "4a", 0.0286, 0.0683, 0.3987], ["O", "4a", 0.0369, 0.5066, 0.5579], ["O", "4a", 0.0416, 0.632, 0.4238], ["O", "4a", 0.0634, 0.1642, 0.5576], ["O", "4a", 0.0818, 0.537, 0.8196], ["O", "4a", 0.0861, 0.9418, 0.5498], ["O", "4a", 0.0867, 0.3312, 0.2025], ["O", "4a", 0.0867, 0.8439, 0.8164], ["O", "4a", 0.0963, 0.2881, 0.3918], ["O", "4a", 0.0968, 0.9816, 0.2249], ["O", "4a", 0.1012, 0.1552, 0.8149], ["O", "4a", 0.1296, 0.6646, 0.2623], ["O", "4a", 0.1964, 0.7158, 0.5593]]}}, "measured": ["The calculation began from the structure of COD 4327180 (Cao et al., Inorganic Chemistry, 2011, doi:10.1021/ic201991m)."], "notes_on_the_results": {"notes": ["Relaxed Bi₂O(IO₃)₄: space group P2_12_12_1, 76 atoms in the primitive cell, 20.16 Å³ per atom, 4.92 g/cm³", "Neighbours: Bi1 has 7 O at 2.20 to 2.98 Å [1 more O at 3.43 Å]. Bi2 has 6 O (5 at 2.18 to 2.44 and 1 at 2.90 Å) [1 more O at 3.45 Å]. I1, I2 and I4 have 3 O at 1.82 to 1.90 Å [IO₃ trigonal pyramid]. I3 has 4 O (3 at 1.80 to 1.96 and 1 at 2.35 Å) [IO₃ trigonal pyramid]. O1, O3, O5 and O6 have 1 I at 1.85 to 1.90 Å and 1 Bi at 2.27 to 2.48 Å (I–O–Bi 124 to 146°). O2, O8 and O13 have 1 I at 1.82 to 1.84 Å and 1 Bi at 2.65 to 2.90 Å (I–O–Bi 127 to 143°). O4, O9 and O11 have 1 I at 1.80 to 1.83 Å. O7 has 1 I at 1.88 Å and 2 Bi at 2.33 and 2.98 Å. O10 has 2 Bi at 2.18 and 2.20 Å and 1 I at 2.35 Å. O12 has 1 I at 1.96 Å and 2 Bi at 2.39 and 2.44 Å. The shortest Bi–Bi distance is 3.68 Å.", "The strongest bonds, judged by their lengths, form layers, and the shortest contact between those is Bi–O at 2.81 Å.", "DFT ends in this structure from a learned potential's guess, which lay near the starting structure.", "Formation energy: −0.418 eV per atom, from rhombohedral Bi (space group R-3m), solid I₂ (space group Cmce) and O₂ molecules.", "Magnetism: no moments survive from a start with parallel spins.", "Band gap (RPBE): 3.17 eV, indirect, from a point near k = (0.4, 0, 0) to Γ. The least direct gap is 3.21 eV, at Γ. Spin–orbit coupling, which is left out, may narrow this gap. In our tests on 266 insulators with bismuth, pooled over methods from PBE and r²SCAN to hybrids and G₀W₀, it took 0.45 eV off the gap in the median, and up to 1.7. Here k is in the reciprocal axes of the conventional cell."]}, "run_times": {"this_calculation": ["The learned potential PET-MAD, first guess at the structure, which DFT may not use (76 atoms): 23 s on 4 vCPUs (AMD EPYC).", "RPBE single point (76 atoms, 8 k-points, spin-polarised): 40 s on 16 vCPUs (Intel Xeon).", "RPBE relaxation, 3 runs (76 atoms): from 28 s (8 k-points, 2 steps) to 3.9 min (8 k-points, 18 steps) on 16 vCPUs (AMD EPYC), summing to 6.1 min.", "RPBE single point with band energies, 2 runs (76 atoms, 8 k-points): 43 s (bands at 11 k-points) and 96 s (bands at 25 k-points) on 16 vCPUs.", "Together these used 2.4 vCPU-hours."]}}